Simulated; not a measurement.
{"formula": "LaMgAuSi2", "space_group": "I-4m2", "property": "optical response and colour of a metal", "method": {"name": "r²SCAN", "program": "dft", "known_error": "In our tests on 21 metals, its reflectance near 633 nm missed the measured one by 4 percentage points in the median, but by 19 to 28 in copper, TiN and AuAl₂, and in an earlier test by 38 in VN."}, "notes": ["The spectrum is that of independent particles, without local fields or spin–orbit coupling. The free electrons' damping isn't calculated, but taken as 0.1 eV. The transitions between bands are smeared by 0.1 eV, and their lifetimes, which would smooth peaks and dips, are left out.", "A reflectance is a flat surface's at normal incidence, and the colour is that of its mirror reflection in daylight. They and ε are means over polarisations. The film is free-standing and has that mean ε, and the sunlight is AM1.5G. The sphere is far smaller than the wavelength, and a value for a range is a mean over photon energy.", "r²SCAN puts the filled d bands of Au too high, so any transitions from them begin too low, in a true metal by some tenths of an eV. r²SCAN misplaces the f levels of La, so the transitions from or to them are unreliable.", "The lowest plasmon is taken as the first energy at which ε₁ rises through zero with an ε₂ under 2, or under 5 if that zero is sharp. The strongest peak of energy loss can lie far higher. Over 8 eV ε₁ often grazes zero, so the plasmon can be many eV wide, and another zero could have counted. Its energy hasn't been tested against measurement."], "values": {"unscreened_plasma_energy_of_free_electrons_eV": 3.13, "polarisation_of_plasmon_and_onset": "none, as they are those of the mean ε", "lowest_plasmon_eV": 14.42, "interband_onset_eV": null, "reflectance_percent": {"450 nm": 49, "550 nm": 49, "633 nm": 47, "650 nm": 47}, "permittivity_at_633_nm": {"ε1": 7.1, "ε2": 17}, "interband_ε2": {"0.5 eV": 23, "0.75 eV": 16, "1 eV": 23, "1.25 eV": 16, "1.5 eV": 19, "2 eV": 17, "3 eV": 17, "5 eV": 7.9}, "colour_CIELAB": {"L*": 75, "a*": -2, "b*": -1, "C*": 3}, "sunlight_absorbed_by_an_opaque_piece_percent": 50, "daylight_through_a_10_nm_film_percent": 24, "width_of_hyperbolic_range_eV": 0.0, "absorption_of_a_small_sphere_in_water_um2_per_um3": {"400 to 700 nm": 12, "700 to 1350 nm": 5.6}, "mean_interband_ε2_from_800_to_2500_nm": 18}, "structure": {"cell": {"a": 4.304, "c": 10.774}, "sites": [["La", "2a", 0, 0, 0], ["Mg", "2c", 0, 0.5, 0.25], ["Au", "2d", 0, 0.5, 0.75], ["Si", "4e", 0, 0, 0.3908]], "relaxed_in": "r²SCAN", "starting_structure": "a calculated one from the Open Quantum Materials Database"}, "ground_state": {"method": "r²SCAN", "program": "dft", "energy_above_hull_meV_per_atom": 35, "magnetic_order": "none"}, "notes_on_the_results": {"notes": ["The mean ε₁ first rises through zero at 0.76 eV, but with an ε₂ of 18 that is too damped to count as a plasmon. The lowest zero that is sharp, or has little loss, is the plasmon at 14.42 eV.", "Up to 8 eV, the mean ε₂ of the transitions between bands has a local peak of 23 at 1.0 eV. It is already over 1 at 0.3 eV, the lowest energy that is looked at, so no onset is given. A clear window, in which it stays under 1 just above the plasmon, is looked for only where the plasmon lies under 5 eV.", "At 633 nm, by axis, ε is 9.8 + 15i across c and 1.5 + 21i along c. Depending on the polarisation, it reflects 43% across c and 53% along c, a contrast of 10 points.", "The absorption of a small sphere of it in water has no strong, clear peak between 0.5 and 5 eV, but rises to 63 μm² per μm³ by 5 eV. The sphere's plasmon needs ε₁ near −3.5 and a small ε₂.", "From 3.19 eV to 3.48 eV, ε₁ is negative for one polarisation and positive for another, and that is the widest of several such stretches. But to count as hyperbolic it has to be larger in size than ε₂ in both, and no such range is 0.05 eV wide. Within that stretch it comes nearest at 3.37 eV, where ε is 1.1 + 16i across c and −1.2 + 16i along c."]}, "run_times": {"this_property": ["r²SCAN single point with independent-particle optics (5 atoms, 576 k-points, 67 bands, k·p interpolation between the k-points): 33 s on 4 vCPUs (AMD EPYC)."]}}